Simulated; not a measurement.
{"formula": "Hf2Pt3", "space_group": "I4/mmm", "property": "surface energy and work function", "of": {"face": "(1 0 1)", "termination": "half a plane of Pt, with Pt at 0.65 Å and Hf at 1.31 Å beneath it as cut"}, "method": {"name": "r²SCAN on a slab", "program": "dft", "known_error": "In our r²SCAN tests, work functions were 0.2 eV too low on average and up to 0.7 (37 faces of 16 crystals), and five elements' mean surface energies within 21% of measurement; compounds' are untested."}, "notes": ["The surface stress is rough: in our test on one face of a metal, it went from 0.8 to 1.9 N/m with the mesh and the thickness.", "The cut leaves half of one plane on each side, and a face that ends in a whole plane can have very different values.", "The cut breaks 30.6 Hf–Pt (2.74 to 2.94 Å), 19.1 Pt–Pt (2.86 to 3.46 Å) and 7.7 Hf–Hf (3.46 Å) bonds per nm², for the two new faces together.", "The slab is bare and stoichiometric. A learned potential (PET-OMat) chose its cut and starting positions, from which r²SCAN relaxed it. A reconstruction may have been missed, and no other thickness was tried.", "The values leave out spin–orbit coupling."], "structure": {"cell": {"a": 3.463, "c": 14.693}, "sites": [["Hf", "4e", 0, 0, 0.3891], ["Pt", "2a", 0, 0, 0], ["Pt", "4e", 0, 0, 0.1945]], "relaxed_in": "r²SCAN", "starting_structure": "a calculated one from the Materials Project", "slab": {"atoms": 50, "thickness_A": 16.9, "surface_cell": {"a": 6.93, "b": 7.74, "gamma": 102.9}}}, "values": {"surface_energy_J_per_m2": 2.19, "work_function_eV": 4.54, "tensile_surface_stress_averaged_over_directions_N_per_m": 1.3, "outer_atoms_move_out_from_slab_middle_A": {"Pt": -0.3}}, "ground_state": {"method": "r²SCAN", "program": "dft", "energy_above_hull_meV_per_atom": 15, "magnetic_order": "none"}, "notes_on_the_results": {"notes": ["Another cut of this face gives 2.32 J/m², as the mean of its two sides."]}, "run_times": {"this_property": ["The learned potential PET-OMat, first guess at the structure, which DFT may not use (5 atoms): 11 s on 4 vCPUs (AMD EPYC).", "The learned potential PET-OMat, screening and relaxations of candidate slabs, 3 runs (at most 112 atoms): from 27 s (1 face) to 3.0 min (14 faces) on 16 vCPUs, summing to 4.4 min.", "r²SCAN relaxation in a fixed cell (30 atoms, 64 k-points, cell with vacuum, 5 steps): 5.1 min on 4 vCPUs (Intel Xeon Platinum 8375C).", "r²SCAN single point, 3 runs: from 47 s (5 atoms, 2,268 k-points) to 5.8 min (30 atoms, 84 k-points, cell with vacuum) on 4 vCPUs, summing to 7.9 min.", "r²SCAN relaxation in a fixed cell, 4 runs (cell with vacuum): from 10 s (10 atoms, 121 k-points, 4 steps) to 2.8 min (50 atoms, 30 k-points, 6 steps) on 16 vCPUs (AMD EPYC), summing to 5.3 min.", "r²SCAN single point, 2 runs: 33 s (10 atoms, 256 k-points, cell with vacuum) and 73 s (5 atoms, 2,240 k-points) on 4 vCPUs (AMD EPYC).", "r²SCAN single point, 5 runs: from 32 s (20 atoms, 128 k-points, cell with vacuum) to 2.5 min (50 atoms, 56 k-points, cell with vacuum) on 16 vCPUs (AMD EPYC), summing to 6.4 min.", "Together these used 5.3 vCPU-hours.", "These runs were for 5 cuts of its faces together."]}}